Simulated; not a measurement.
{"step": "cyclo[CH2CH2CHCHCH]* → CpH* + H*", "abbreviations": {"CpH": "cyclopentadiene, C5H6"}, "face": "β-Mo₂N(001)", "about": "Part of a network of reactions for the thermal atomic layer deposition of Mo2N on itself. The slab was cut from the crystal at rev-vdW-DF2's lattice (a = 4.244, c = 7.987 Å), and is 10.3 Å thick, with its lowest 67% of atoms held and Mo and N outermost. In rev-vdW-DF2 it had the lowest surface energy of 12 endings with the film's own formula, of 8 low-index faces that aren't polar, each in its smallest cell. In rev-vdW-DF2's tests of this slab with Cl, CO and an adatom, a finer k-mesh than the energies' moved an energy of adsorption by up to 0.03 eV (1.3%), a wider cell (where the site was the same) by 0.01 eV (0.4%), and more held layers by 0.01 eV (0.6%), where the percentages are of those energies' mean size. In rev-vdW-DF2 3.5% of the bulk crystal's phonon modes are imaginary, down to 125i cm⁻¹, so it may distort, though this slab didn't. By that functional's static energies this ending would take up more N wherever the film is stable, so a lone fragment here binds to a face that would probably be partly covered. Vibrations are taken on a rigid slab, so by the reduced mass the stretch of a bond to one of its N, other than H's, can be a quarter or more too low. The film is taken to be this form of the crystal, though it may grow in another, or be amorphous.", "method": "Plane-wave PAW DFT in our DFT code. rev-vdW-DF2 made the structures and vibrations, from starts that learned potentials proposed, and r²SCAN+rVV10, optB88-vdW and RPBE are single points on those structures. optB88-vdW is close kin to rev-vdW-DF2, so their agreement shows little, and RPBE has no dispersion, so it binds large fragments too weakly. A star marks what is adsorbed. Each fragment is alone in its cell on a clean face, where a film that grows is crowded and rough. Energies are electronic, with no zero-point energy unless they say so. The slab is Mo72N36, with its lowest 72 atoms held, in a cell of 1.08 nm² by 27.5 Å, with a dipole correction. Its k-mesh is 2×2 shifted for structures and 3×3 shifted for energies, which are extrapolated from a Gaussian smearing of 0.2 eV. Each energy had a search for lower electronic states. rev-vdW-DF2's also tested for a magnet, and the other methods have spin only where it found one. Wavenumbers are with the slab held still, so by the reduced mass the stretch of a bond to one of its atoms is too low, by up to about half where that atom is much the lighter. Reactants and products are each at their lowest found, and apart, from runs that aren't among those timed here. Atoms count as bonded within 1.22 times the sum of their covalent radii plus 0.1 Å, and hollows of different stacking aren't told apart.", "search": "The learned potential PET-MAD began 18 scans and 40 guesses with the bonds half made, and refined the lowest, which it also tried at 24 other places. Another learned potential climbed from 32 copies of the lowest tops. DFT tried 1 of the lowest paths, and a lower one may exist. Moves between sites and conformers are taken to be faster than the step. One calculator jumped between all these structures, which is the likely cause of any warning on its trajectory's energy.", "known_errors": ["Against 15 barriers of small molecules on Ru, Rh, Ir and NiAl, derived from measurements (three are those of functionals that match molecular beams, one of them RPBE), the mean absolute error was 0.41 eV (46% of the mean size) in rev-vdW-DF2, 0.50 (55%) in r²SCAN+rVV10, 0.35 (39%) in optB88-vdW and 0.16 (18%) in RPBE. On average rev-vdW-DF2 put the 7 from the gas 0.56 eV (77%) too low, the 5 splittings on the surface 0.29 eV (31%) too low and the 3 recombinations 0.28 eV (22%) too high. In rev-vdW-DF2, 29 differences between them of over 0.2 eV (0.87 on average) were 58% off, and 86% had the right sign. So rev-vdW-DF2 missed our pass mark (0.2 eV and 25%, with differences under 50% off and 85% right in sign). RPBE met it. Trends between faces are barely tested. No measured case had a halogen, a precursor or a large ligand, or was on Mo or a silicide.", "A random 162 steps were searched again on PET-MAD alone, about three times as hard and from another seed. In rev-vdW-DF2 its top was over 0.1 eV lower (about 14% of a typical barrier) in 24, and that much higher in 11. Only 10 of the lower ones were converged saddles that lead to the products, and those were at most 0.5 eV lower.", "As a test of the program alone, VASP made r²SCAN+rVV10 single points on the same structures for 1099 steps of smaller fragments without spin. Its barriers differed from our DFT code's by a mean 0.004 eV (0.6% of their mean size), and by at most 0.03."], "outcome": "The top is a saddle that was converged on DFT's forces, with a negative curvature along its mode. DFT relaxations from its two sides gave the structures before and after it. Those could stop at 0.05 eV/Å, so either may be a shelf and no true minimum.", "top_above_the_reactants_eV": {"rev-vdW-DF2": 0.38, "r²SCAN+rVV10": 0.44, "optB88-vdW": 0.39, "RPBE": 0.39, "range": "0.06 eV, 15% of their mean size (0.06 eV without RPBE)"}, "reaction_energy_eV": {"rev-vdW-DF2": -0.35, "r²SCAN+rVV10": -0.32, "optB88-vdW": -0.31, "RPBE": -0.29, "range": "0.06 eV, 19% of their mean size (0.04 eV without RPBE)", "signs": "agree"}, "rates": {"about": "By transition-state theory, at kT/h over the highest in free energy of the top and the two sides, with no tunnelling, diffusion or count of equivalent paths. Where two fragments meet, a constant is per site, and is to be multiplied by both coverages. The adsorbate's atoms vibrate harmonically on a rigid slab, with imaginary modes and those under 50 cm⁻¹ raised to that, which understates the entropy of what is loosely bound.", "°C": [200, 300, 400], "forward": {"rev-vdW-DF2_zero_point_change_to_the_top_eV": -0.13, "rev-vdW-DF2_prefactor_over_the_top_at_300_°C_per_s": "8.9e+12", "log10_rate_constant_per_s": {"rev-vdW-DF2": [10.3, 10.8, 11.2], "r²SCAN+rVV10": [9.6, 10.3, 10.7], "optB88-vdW": [10.1, 10.7, 11.1], "RPBE": [10.1, 10.7, 11.1], "range": [0.7, 0.5, 0.5], "range_without_RPBE": [0.7, 0.5, 0.5]}}, "backward": {"rev-vdW-DF2_zero_point_change_to_the_top_eV": 0.04, "rev-vdW-DF2_prefactor_over_the_top_at_300_°C_per_s": "7.8e+12", "log10_rate_constant_per_s": {"rev-vdW-DF2": [4.7, 6.2, 7.2], "r²SCAN+rVV10": [4.4, 5.9, 6.9], "optB88-vdW": [4.9, 6.3, 7.3], "RPBE": [5.1, 6.5, 7.5], "range": [0.7, 0.6, 0.6], "range_without_RPBE": [0.5, 0.4, 0.4]}}}, "in_rev-vdW-DF2": {"apart": {"cyclo[CH2CH2CHCHCH]*": "C to 2 Mo (×2); H to 1 Mo (×3); C to 1 Mo (×2)", "CpH*": "C to 2 Mo (×2); H to 1 Mo (×2); C to 1 Mo (×2)", "H*": "H to 4 Mo"}, "along_the_path": {"before": {"eV_against_the_top_on_the_structures_mesh": -0.28, "parting_C8–H10_Å": 1.17, "bonded": "C to 2 Mo (×2); H to 1 Mo (×3); C to 1 Mo (×2)"}, "top": {"eV_against_the_top_on_the_structures_mesh": 0.0, "parting_C8–H10_Å": 1.6, "bonded": "C to 2 Mo (×2); H to 1 Mo (×3); C to 1 Mo (×2)"}, "after": {"eV_against_the_top_on_the_structures_mesh": -0.69, "parting_C8–H10_Å": 3.15, "bonded": "C to 2 Mo (×2); H to 1 Mo (×2); C to 1 Mo (×2); H to 4 Mo"}}, "at_the_top": {"bonds_to_the_slab_Å": {"C1–Mo(s)": [2.27, 2.38], "H2–Mo(s)": [2.12], "C3–Mo(s)": [2.23], "C8–Mo(s)": [2.3], "H10–Mo(s)": [1.78], "C11–Mo(s)": [2.32, 2.35], "H12–Mo(s)": [2.13]}, "own_bonds_Å": {"C1–C3": 1.46, "C3–C5": 1.53, "C5–C8": 1.53, "C1–C11": 1.49, "C8–C11": 1.48, "C11–H12": 1.14}, "bader_charge_e": -0.99, "bader_charges_e": {"C1": -0.28, "C3": -0.21, "C5": 0.06, "C8": -0.12, "C11": -0.28}, "work_function_eV": {"clean": 4.15, "with_it": 3.72}, "d_band_centre_of_the_bonded_atoms_when_clean_eV": -0.3, "largest_move_of_a_slab_atom_Å": 0.17, "wavenumbers_cm-1": "918i 153 174 244 283 339 379 440 557 621 701 723 781 868 898 908 949 955 1001 1039 1049 1084 1138 1162 1194 1227 1275 1291 1420 1689 2514 2531 2896 2944 3027 3057", "structure_Å": "C1 0.00 0.00 1.48; H2 -0.53 -0.97 1.76; C3 -0.49 1.25 2.06; H4 -1.44 1.26 2.60; C5 0.70 1.95 2.70; H6 0.70 1.78 3.79; H7 0.70 3.04 2.55; C8 1.94 1.27 2.10; H9 2.83 1.21 2.75; H10 2.70 2.41 1.28; C11 1.49 0.03 1.46; H12 2.05 -0.90 1.81; Mo(s) -0.73 -1.41 -0.30; Mo(s) -0.69 1.42 -0.15; Mo(s) 2.22 1.50 -0.17; Mo(s) 2.21 -1.40 -0.26"}}, "run_times": ["a search for a fragment's poses with the learned potential PET-MAD (120 atoms): 608 s on 16 vCPUs (AMD EPYC).", "a search for a step's saddles with the learned potential PET-MAD (120 atoms): 1,242 s on 16 vCPUs (Intel Xeon).", "rev-vdW-DF2 search for a saddle and its ends in our DFT code, with the learned potential PET-MAD choosing the steps (120 atoms): 1,407 s on 16 vCPUs (AMD EPYC).", "rev-vdW-DF2 relaxation of a slab in our DFT code (108 atoms): 56 s on 16 vCPUs (AMD EPYC).", "rev-vdW-DF2 single point on a slab in our DFT code, with a search for lower electronic states, 3 runs (108 to 120 atoms): 31 to 1,487 s each on 16 vCPUs (AMD EPYC, Intel Xeon).", "r²SCAN+rVV10 single point on a slab in our DFT code, with a search for lower electronic states, 2 runs (108 to 120 atoms): 227 to 274 s each on 16 vCPUs (AMD EPYC).", "optB88-vdW single point on a slab in our DFT code, with a search for lower electronic states, 2 runs (108 to 120 atoms): 95 to 219 s each on 16 vCPUs (Intel Xeon).", "RPBE single point on a slab in our DFT code, with a search for lower electronic states, 2 runs (108 to 120 atoms): 122 to 138 s each on 16 vCPUs (Intel Xeon).", "searches for saddles and their ends with a learned potential, and not DFT (120 atoms): 25 s on one shared H100.", "rev-vdW-DF2 force constants of an adsorbate by finite differences in our DFT code, 2 runs (120 atoms): 1,584 to 4,100 s each on 16 vCPUs (AMD EPYC, Intel Xeon)."]}